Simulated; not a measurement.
{"formula": "Cs2PaNpSe6", "space_group": "Fm-3m", "property": "band gap", "method": {"name": "HSE06, without phonons or spin–orbit coupling", "program": "dft", "known_error": "In our tests HSE06 left no gap in two magnets that are measured to have one of about 1 eV or more."}, "notes": ["The calculation keeps the crystal's symmetry, so it could miss a gap that needs orbitals or charges to order, or atoms to pair.", "The remaining notes are on the crystal's structure and ground state.", "Few compounds of Pa have been made, so a missing competing phase is likelier than usual.", "A partly filled 5f shell has several states in r²SCAN, and a calculation can end in one that is up to 0.1 eV per atom above the lowest, with another gap and another ranking of the magnetic orders.", "The ground state's moments on neptunium are the spins alone, without the orbital moments that spin–orbit coupling brings. The real moments on neptunium, and their order, may be quite different, or they may vanish.", "r²SCAN puts the filled 5f levels of protactinium and neptunium too high and the empty ones too low, which can close a gap.", "r²SCAN+rVV10 can give a metal moments that are too large, or that the real one lacks, and can choose the wrong order."], "caution": "Some of these results are doubtful; see the notes after them.", "values": {"band_gap_eV": 0.0}, "structure": {"cell": {"a": 11.005}, "sites": [["Cs", "8c", 0.25, 0.25, 0.25], ["Pa", "4a", 0, 0, 0], ["Np", "4b", 0.5, 0.5, 0.5], ["Se", "24e", 0.2486, 0, 0]], "relaxed_in": "r²SCAN+rVV10", "starting_structure": "a calculated one from the Alexandria database"}, "ground_state": {"method": "r²SCAN+rVV10", "program": "dft", "energy_above_hull_meV_per_atom": 46, "band_gap_eV": 0.0, "band_gap_with_spin_orbit_eV": 0.0, "magnetic_order": "antiferromagnetic", "kind_of_order_is_decided_in_this_method": false}, "notes_on_the_results": {"notes": ["HSE06's state is the lower of two that were found with the d or f orbitals filled differently, by 46 meV per atom.", "The remaining notes are on the crystal's structure and ground state.", "Its orders lie further apart than couplings of spins could put them, mostly by their fillings of the 5f orbitals, so the order is in doubt."]}, "run_times": {"this_property": ["HSE06 single point with band energies, 2 runs (20 atoms, 36 k-points, bands at 6 k-points, spin-polarised): 23 to 27 min each on 32 vCPUs (Intel Xeon).", "PBEsol+U single point, 3 runs (20 atoms, 4 k-points, spin-polarised): 38 s to 2.9 min each on 4 vCPUs (Intel Xeon), summing to 4.4 min.", "PBEsol+U search for the lowest filling of the orbitals (20 atoms, 4 k-points, spin-polarised, light settings): 22 min on 4 vCPUs (Intel Xeon).", "Together these used 28 vCPU-hours."]}}